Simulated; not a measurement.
{"formula": "LaMn4P12", "space_group": "Im-3", "property": "magnetic ground state among collinear orders", "method": {"name": "r²SCAN", "program": "dft", "known_error": "On metals of V to Ni other than oxides and halides in our tests, it told rightly whether a magnet has a net moment or is an antiferromagnet in 82 of 96, made strong magnets' net moments 14% too large on average, and gave moments to 13 of 22 that have no magnetic order. Its competing phases and elements may have used any of our builds. Put on one zero, their energies agreed within 0.13 meV per atom in nine of ten, but about one magnetic run in fifty ended in another state."}, "notes": ["The moments are spins alone, and a site's is that within a sphere whose radius is about 0.4 of its atom's shortest bond.", "Moments that are too large can reverse the polarisation's sign, as they do in iron.", "In our tests r²SCAN made most magnetic metals' net moments too large, a few by over half. A weak moment can be several times too large, and even a large one may not be real."], "caution": "Some of these results are doubtful; see the notes after them.", "structure": {"cell": {"a": 7.973}, "sites": [["La", "2a", 0, 0, 0], ["Mn", "8c", 0.25, 0.25, 0.25], ["P", "24g", 0, 0.146, 0.3547]], "relaxed_in": "r²SCAN", "starting_structure": "a calculated one from the Alexandria database"}, "values": {"magnetic_order": "ferromagnetic", "kind_of_order_is_decided_in_this_method": true, "net_moment_μB_per_formula_unit": 4.99, "magnetisation_T": 0.23, "site_moments_μB": {"La": -0.16, "Mn": 1.55, "P": -0.07}, "spin_polarisation_at_fermi_level_percent": -98, "list_of_orders": [{"order": "parallel spins", "energy_meV_per_magnetic_atom": 0}, {"order": "spins opposed in 1/6 of the Mn–Mn pairs at 3.99 Å and 1/3 at 5.64 Å", "energy_meV_per_magnetic_atom": 36}, {"order": "spins opposed in 1/3 of the Mn–Mn pairs at 3.99 Å and half at 5.64 Å", "energy_meV_per_magnetic_atom": 47}, {"order": "spins opposed in all of the Mn–Mn pairs at 3.99 Å and none at 5.64 Å", "energy_meV_per_magnetic_atom": 49}]}, "ground_state": {"method": "r²SCAN", "program": "dft", "energy_above_hull_meV_per_atom": 63}, "notes_on_the_results": {"notes": ["By their coarse meshes of k-points, the list's energies can be several meV off.", "The polarisation is averaged over about 0.1 eV, and is negative since it favours the minority spin.", "This is the lowest state found from 11 collinear starts. The list's distances and energies, per Mn, are from rougher runs with fewer k-points, on the structure relaxed from parallel spins. With the two compared states relaxed and with the full k-points, the best other state (spins opposed in 1/3 of the pairs at 3.99 Å and half at 5.64 Å) lies 30 meV per Mn higher. The list leaves out further states, from +59 up.", "It isn't a half-metal: the majority spin has a gap of 0.14 eV, but the Fermi level lies 0.29 eV below it."]}}